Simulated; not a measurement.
{"material": "Pd(111) on Mo₂C(101) (ζ-Fe₂N structure)", "family": "metal films on conducting carbides and nitrides", "design": {"metal": "Pd(111)", "substrate": "Mo2C(101)"}, "interface": "Pd(111) on Mo₂C(101) (ζ-Fe₂N structure)", "metal_structure": "fcc", "model": "A clean film on a clean face, at 0 K. It is strained to a common cell with at least six of its atoms to a layer, and never to a smaller one or a multiple of that, even where the two lattices match, so it usually meets the face at many different sites. The work of adhesion is the work to part them, or twice the metal's surface energy if that is less. The contact angle follows from it by the Young–Dupré equation.", "method": "r²SCAN+rVV10 with PAW, in the DFT code. The learned potential PET-MAD searched for the face's reconstruction and the film's placing, and DFT relaxed the lowest that it found, with the ceramic's lower half held and the film's outer layers rigid. There is no dipole correction. The search had left different reconstructions on the slab's top and its underside, and the film was laid on each. The first is the top's, and the second is the underside's, copied to the top. The work is counted from the more stable interface, which is the first, to the lower of the two bare slabs and of the two free films. The structures, the distances and the work before the sides relax are that interface's. The ceramic's surface energy is that of a slab with the lower of those two reconstructions on both sides, by r²SCAN+rVV10, with its own PAW datasets and a smooth cutoff centred on 450 eV. The metal's surface energy is for the film's own strain, by r²SCAN+rVV10, with its own PAW datasets and a smooth cutoff centred on 390 eV. The crystal was strained in the plane as the film is, and its planes' spacing was relaxed. A slab of eight such planes, with one cell in the plane and so no room to reconstruct, was relaxed along its normal, and counted from that crystal. Left free, its planes had moved sideways by under 0.5 Å. With no strain that method gives 1.90 J/m², against 1.89 at 450 eV in the DFT code. Each material's crystal and the ceramic's surface energy were calculated once beforehand, and aren't among this design's timed runs. The crystals are from the DFT code.", "check_against_measurements": {"summary": "The work of adhesion was compared with published wetting, mostly read at second hand (Samsonov 1980, Xiao 1996, Nicholas 1998, Frage 2002, and others). Nearly all is of liquid drops, whose works were divided by 0.78, the median ratio of the liquids' measured tensions to the calculated surface energies. Only six pairs on these crystals were scored, too few for a verdict. Changes between Ag, Cu, Co and Ni on TiN were 0.89 J/m² off, against 1.68 for predicting none. The one change of substrate was 2.7 J/m² off, against a single doubtful angle for Co on ZrN, so the least change is supported only for a change of metal. On TiN and TiC, Ag, Cu, Co and Sn came out 0.5 to 1.2 J/m² too high. Pairs that reacted in the laboratory or were disputed were left out, though some are allowed here, such as Co on TiC. The angle was not scored, and the height is unchecked. Those six are all on the rock salt structure. Two that were found later, Cu on Mo₂C and Ag on Ti₂SnC, were missed by 0.1 and 0.2 J/m². The second was calculated to wet fully, so its value is just twice silver's surface energy. The other structures are unchecked, as are films of Sb, Bi and compounds.", "properties": {"work of adhesion": {"bar": "missed, with an error in a change of 1.30 J/m² where at most 0.45 was allowed, on 4 independent changes where 8 were needed", "least_change_taken_as_resolved": "1.5 J/m²"}}}, "caution": "Some of these results are doubtful; see the notes after them.", "work_of_adhesion_J_per_m2": 3.58, "work_to_part_J_per_m2": 3.71, "work_to_part_before_sides_relax_J_per_m2": 4.43, "work_to_part_by_PET_MAD_J_per_m2": null, "given_back_as_sides_relax_J_per_m2": null, "contact_angle_degrees": 0, "metal_surface_energy_J_per_m2": 1.79, "ceramic_surface_energy_mean_of_both_faces_J_per_m2": 3.02, "first_layer_above_highest_ceramic_atom_angstrom": 1.91, "first_layer_to_nearest_ceramic_atom": {"Pd–Mo": {"least_angstrom": 2.5, "mean_angstrom": 2.64, "film_atoms": 14, "film_atoms_near_the_least": 14, "near_means_within_angstrom": 0.35}, "Pd–C": {"least_angstrom": 2.07, "mean_angstrom": 2.82, "film_atoms": 14, "film_atoms_near_the_least": 3, "near_means_within_angstrom": 0.35}}, "in_the_top_angstrom_of_a_cell_of_the_bare_face": "2 C and 4 Mo, for the reconstruction under the film", "area_angstrom2": 84.8, "film_principal_strains": [-0.0358, -0.0421], "angle_as_laid_between_film_shortest_in_plane_bond_and_face_shortest_repeat_degrees": 11.0, "k_mesh": [4, 2, 1], "crystals": ["Mo₂C is indexed in Pbcn, with a = 4.718 Å, b = 6.040 Å, c = 5.197 Å, as DFT relaxed it. It started from the Materials Project's entry mp-1552, which PET-MAD relaxed first."], "structure_relaxed_by_PET_MAD": {"cell_angstrom": [[-7.02, 0.0, 0.0], [0.0, -12.08, 0.0], [0.0, 0.0, 29.092]], "elements": ["Mo", "Mo", "Mo", "Mo", "C", "C", "C", "C", "Mo", "Mo", "Mo", "Mo", "Mo", "Mo", "Mo", "Mo", "C", "C", "C", "C", "Mo", "Mo", "Mo", "Mo", "Mo", "Mo", "Mo", "Mo", "C", "C", "C", "C", "Mo", "Mo", "Mo", "Mo", "Mo", "Mo", "Mo", "Mo", "C", "C", "C", "C", "Mo", "Mo", "Mo", "Mo", "Mo", "Mo", "Mo", "Mo", "C", "C", "C", "C", "Mo", "Mo", "Mo", "Mo", "Mo", "Mo", "Mo", "Mo", "C", "C", "C", "C", "Mo", "Mo", "Mo", "Mo", "Pd", "Pd", "Pd", "Pd", "Pd", "Pd", "Pd", "Pd", "Pd", "Pd", "Pd", "Pd", "Pd", "Pd", "Pd", "Pd", "Pd", "Pd", "Pd", "Pd", "Pd", "Pd", "Pd", "Pd", "Pd", "Pd", "Pd", "Pd", "Pd", "Pd", "Pd", "Pd", "Pd", "Pd", "Pd", "Pd", "Pd", "Pd", "Pd", "Pd", "Pd", "Pd", "Pd", "Pd", "Pd", "Pd", "Pd", "Pd", "Pd", "Pd", "Pd", "Pd", "Pd", "Pd", "Pd", "Pd"], "positions_angstrom": [[-6.094, -2.262, 5.5], [-6.094, -8.302, 5.5], [-6.236, -5.281, 5.655], [-6.236, -11.321, 5.655], [-1.283, -5.338, 5.688], [-1.283, -11.378, 5.688], [-4.729, -3.767, 5.515], [-4.729, -9.807, 5.515], [-3.352, -5.283, 6.053], [-3.352, -11.323, 6.053], [-3.399, -2.264, 6.266], [-3.399, -8.304, 6.266], [-1.224, -3.729, 7.119], [-1.224, -9.769, 7.119], [-1.192, -0.7, 7.238], [-1.192, -6.74, 7.238], [-4.725, -0.741, 5.513], [-4.725, -6.781, 5.513], [-6.771, -2.256, 7.381], [-6.771, -8.296, 7.381], [-5.303, -0.73, 7.677], [-5.303, -6.77, 7.677], [-5.309, -3.798, 7.677], [-5.309, -9.838, 7.677], [-3.107, -2.226, 8.815], [-3.107, -8.266, 8.815], [-3.076, -5.324, 8.804], [-3.076, -11.364, 8.804], [-5.149, -5.301, 9.147], [-5.149, -11.341, 9.147], [-1.639, -3.759, 9.147], [-1.639, -9.799, 9.147], [-0.207, -5.304, 9.407], [-0.207, -11.344, 9.407], [-0.174, -2.284, 9.443], [-0.174, -8.324, 9.443], [-5.0, -3.745, 10.584], [-4.989, -9.789, 10.571], [-4.971, -0.712, 10.644], [-4.96, -6.755, 10.638], [-0.057, -0.743, 10.887], [-0.042, -6.783, 10.88], [-3.559, -2.262, 10.929], [-3.555, -8.31, 10.923], [-2.134, -0.736, 11.194], [-2.12, -6.796, 11.18], [-2.117, -3.772, 11.178], [-2.103, -9.815, 11.2], [-6.997, -2.294, 12.306], [-6.922, -8.342, 12.29], [-6.919, -5.329, 12.412], [-6.932, -11.368, 12.41], [-1.966, -5.324, 12.674], [-1.977, -11.301, 12.725], [-5.491, -3.765, 12.598], [-5.463, -9.829, 12.597], [-4.032, -5.294, 12.908], [-4.056, -11.371, 12.911], [-3.943, -2.35, 13.003], [-3.966, -8.36, 12.977], [-1.773, -3.738, 14.007], [-1.752, -9.726, 14.167], [-1.887, -0.803, 14.069], [-1.879, -6.961, 14.04], [-3.909, -0.78, 14.427], [-3.928, -6.79, 14.383], [-0.439, -2.217, 14.505], [-0.276, -8.296, 14.388], [-5.926, -0.736, 14.502], [-5.952, -6.733, 14.501], [-6.038, -3.643, 14.561], [-5.924, -9.797, 14.596], [-6.74, -7.359, 16.853], [-11.14, -6.45, 16.438], [-8.641, -5.56, 16.326], [-7.299, -9.944, 16.772], [-4.698, -9.013, 16.692], [-9.222, -8.205, 16.526], [-7.718, -12.495, 16.544], [-5.235, -11.578, 16.681], [-9.765, -10.793, 16.36], [-8.189, -15.084, 16.56], [-5.65, -14.282, 16.799], [-10.28, -13.362, 16.399], [-6.127, -16.904, 16.793], [-10.716, -15.948, 15.768], [-8.287, -7.01, 19.004], [-5.729, -6.179, 19.078], [-10.263, -5.282, 18.786], [-8.783, -9.616, 19.001], [-6.248, -8.779, 19.079], [-10.753, -7.873, 18.981], [-9.26, -12.21, 18.886], [-6.754, -11.369, 19.032], [-11.241, -10.488, 18.991], [-9.777, -14.794, 18.817], [-7.267, -13.94, 19.002], [-4.722, -13.07, 19.027], [-7.774, -16.52, 18.959], [-5.228, -15.671, 19.063], [-9.754, -6.747, 21.345], [-7.247, -5.884, 21.345], [-4.74, -5.022, 21.345], [-10.256, -9.336, 21.345], [-7.749, -8.473, 21.345], [-5.242, -7.61, 21.345], [-10.757, -11.924, 21.345], [-8.25, -11.062, 21.345], [-5.743, -10.199, 21.345], [-11.259, -14.513, 21.345], [-8.752, -13.65, 21.345], [-6.244, -12.787, 21.345], [-9.253, -16.239, 21.345], [-6.746, -15.376, 21.345], [-6.746, -7.323, 23.592], [-11.259, -6.46, 23.592], [-8.752, -5.597, 23.592], [-7.247, -9.911, 23.592], [-4.74, -9.048, 23.592], [-9.253, -8.185, 23.592], [-7.749, -12.5, 23.592], [-5.242, -11.637, 23.592], [-9.754, -10.774, 23.592], [-8.25, -15.088, 23.592], [-5.743, -14.225, 23.592], [-10.256, -13.362, 23.592], [-6.244, -16.814, 23.592], [-10.757, -15.951, 23.592]]}, "structure_relaxed_by_DFT": {"cell_angstrom": [[-7.02, 0.0, 0.0], [0.0, -12.08, 0.0], [0.0, 0.0, 29.092]], "elements": ["Mo", "Mo", "Mo", "Mo", "C", "C", "C", "C", "Mo", "Mo", "Mo", "Mo", "Mo", "Mo", "Mo", "Mo", "C", "C", "C", "C", "Mo", "Mo", "Mo", "Mo", "Mo", "Mo", "Mo", "Mo", "C", "C", "C", "C", "Mo", "Mo", "Mo", "Mo", "Mo", "Mo", "Mo", "Mo", "C", "C", "C", "C", "Mo", "Mo", "Mo", "Mo", "Mo", "Mo", "Mo", "Mo", "C", "C", "C", "C", "Mo", "Mo", "Mo", "Mo", "Mo", "Mo", "Mo", "Mo", "C", "C", "C", "C", "Mo", "Mo", "Mo", "Mo", "Pd", "Pd", "Pd", "Pd", "Pd", "Pd", "Pd", "Pd", "Pd", "Pd", "Pd", "Pd", "Pd", "Pd", "Pd", "Pd", "Pd", "Pd", "Pd", "Pd", "Pd", "Pd", "Pd", "Pd", "Pd", "Pd", "Pd", "Pd", "Pd", "Pd", "Pd", "Pd", "Pd", "Pd", "Pd", "Pd", "Pd", "Pd", "Pd", "Pd", "Pd", "Pd", "Pd", "Pd", "Pd", "Pd", "Pd", "Pd", "Pd", "Pd", "Pd", "Pd", "Pd", "Pd", "Pd", "Pd"], "positions_angstrom": [[-6.094, -2.262, 5.5], [-6.094, -8.302, 5.5], [-6.236, -5.281, 5.655], [-6.236, -11.321, 5.655], [-1.283, -5.338, 5.688], [-1.283, -11.378, 5.688], [-4.729, -3.767, 5.515], [-4.729, -9.807, 5.515], [-3.352, -5.283, 6.053], [-3.352, -11.323, 6.053], [-3.399, -2.264, 6.266], [-3.399, -8.304, 6.266], [-1.224, -3.729, 7.119], [-1.224, -9.769, 7.119], [-1.192, -0.7, 7.238], [-1.192, -6.74, 7.238], [-4.725, -0.741, 5.513], [-4.725, -6.781, 5.513], [-6.771, -2.256, 7.381], [-6.771, -8.296, 7.381], [-5.303, -0.73, 7.677], [-5.303, -6.77, 7.677], [-5.309, -3.798, 7.677], [-5.309, -9.838, 7.677], [-3.107, -2.226, 8.815], [-3.107, -8.266, 8.815], [-3.076, -5.324, 8.804], [-3.076, -11.364, 8.804], [-5.149, -5.301, 9.147], [-5.149, -11.341, 9.147], [-1.639, -3.759, 9.147], [-1.639, -9.799, 9.147], [-0.207, -5.304, 9.407], [-0.207, -11.344, 9.407], [-0.174, -2.284, 9.443], [-0.174, -8.324, 9.443], [-5.013, -3.722, 10.568], [-5.01, -9.768, 10.564], [-4.975, -0.713, 10.641], [-4.97, -6.756, 10.635], [-0.056, -0.734, 10.884], [-0.046, -6.782, 10.877], [-3.56, -2.262, 10.957], [-3.554, -8.31, 10.943], [-2.139, -0.716, 11.155], [-2.126, -6.769, 11.13], [-2.115, -3.78, 11.17], [-2.109, -9.825, 11.184], [-6.999, -2.296, 12.282], [-6.936, -8.327, 12.294], [-6.935, -5.336, 12.388], [-6.93, -11.36, 12.395], [-1.984, -5.318, 12.645], [-1.977, -11.33, 12.694], [-5.52, -3.765, 12.571], [-5.487, -9.828, 12.571], [-4.061, -5.3, 12.884], [-4.061, -11.374, 12.893], [-3.983, -2.366, 13.023], [-3.994, -8.384, 12.983], [-1.813, -3.727, 13.999], [-1.736, -9.708, 14.051], [-1.883, -0.832, 14.057], [-1.883, -6.943, 14.006], [-3.918, -0.746, 14.416], [-3.933, -6.757, 14.36], [-0.413, -2.237, 14.479], [-0.296, -8.278, 14.475], [-5.95, -0.727, 14.477], [-5.983, -6.732, 14.469], [-6.031, -3.654, 14.559], [-5.912, -9.755, 14.587], [-6.732, -7.372, 16.823], [-11.132, -6.47, 16.398], [-8.642, -5.563, 16.258], [-7.296, -9.957, 16.731], [-4.667, -9.045, 16.677], [-9.208, -8.215, 16.469], [-7.719, -12.516, 16.528], [-5.231, -11.592, 16.656], [-9.759, -10.828, 16.137], [-8.183, -15.086, 16.502], [-5.659, -14.281, 16.778], [-10.286, -13.392, 16.344], [-6.139, -16.916, 16.755], [-10.721, -15.962, 15.837], [-8.281, -7.003, 18.945], [-5.713, -6.18, 19.028], [-10.253, -5.279, 18.682], [-8.78, -9.61, 18.938], [-6.238, -8.779, 19.028], [-10.746, -7.869, 18.935], [-9.26, -12.201, 18.802], [-6.754, -11.371, 18.98], [-11.236, -10.489, 18.94], [-9.764, -14.795, 18.754], [-7.267, -13.946, 18.961], [-4.713, -13.073, 18.975], [-7.767, -16.521, 18.911], [-5.211, -15.68, 19.009], [-9.742, -6.76, 21.282], [-7.235, -5.897, 21.282], [-4.728, -5.034, 21.282], [-10.243, -9.348, 21.282], [-7.736, -8.485, 21.282], [-5.229, -7.622, 21.282], [-10.744, -11.937, 21.282], [-8.238, -11.074, 21.282], [-5.73, -10.211, 21.282], [-11.246, -14.525, 21.282], [-8.739, -13.662, 21.282], [-6.232, -12.799, 21.282], [-9.24, -16.251, 21.282], [-6.733, -15.388, 21.282], [-6.733, -7.335, 23.529], [-11.246, -6.472, 23.529], [-8.739, -5.609, 23.529], [-7.235, -9.923, 23.529], [-4.728, -9.06, 23.529], [-9.24, -8.198, 23.529], [-7.736, -12.512, 23.529], [-5.229, -11.649, 23.529], [-9.742, -10.786, 23.529], [-8.237, -15.1, 23.529], [-5.73, -14.238, 23.529], [-10.243, -13.375, 23.529], [-6.232, -16.826, 23.529], [-10.744, -15.963, 23.529]]}, "work_of_adhesion_is_capped": "The calculated work to part is larger than the metal's own work of cohesion, so the work of adhesion is the latter. The work to part is the interface's, and a margin of under about 0.1 J/m² doesn't settle which would break first.", "notes_on_the_results": {"warnings": ["The film lies on a reconstruction that, when bare, is 0.17 J/m² above the other. The work to part assumes that the face has time to rebuild as it's bared, and would be 3.88 J/m² if it hadn't. A film that is laid cold may stay on the lower reconstruction, where it takes 3.47 J/m² to part.", "The face's reconstructions come from short searches, so the film or the bare face may prefer yet another.", "To fit the cell, the film's area is reduced by over 5%. The metal's surface energy is that strained film's. The comparison with measurements used unstrained ones, so it doesn't test this one.", "The work to part, the contact angle and any cap on the work of adhesion are the strained film's too. A thick film or a drop would shed the strain, and its values would need a less strained cell."], "why_null": "work_to_part_by_PET_MAD_J_per_m2 and given_back_as_sides_relax_J_per_m2 weren't calculated for the slabs that give the work to part."}, "run_times": ["search of a film's placings with PET-MAD (128 atoms): 123 s on 16 vCPUs (AMD EPYC).", "r²SCAN+rVV10 relaxation of a slab, 5 runs (56 to 128 atoms): 53 to 530 s each on 16 vCPUs (AMD EPYC, Intel Xeon).", "r²SCAN+rVV10 single point of a bare slab, 2 runs (72 atoms): 38 to 61 s each on 16 vCPUs (Intel Xeon).", "r²SCAN+rVV10 single point of a bare film in the DFT code, 2 runs (56 atoms): 35 to 67 s each on 16 vCPUs (AMD EPYC, Intel Xeon).", "r²SCAN+rVV10 single point of a joined cell, 2 runs (128 atoms): 97 to 101 s each on 16 vCPUs (AMD EPYC, Intel Xeon).", "search of a film's placings with PET-MAD (128 atoms): 135 s on 16 vCPUs (AMD EPYC).", "r²SCAN+rVV10 relaxation of a joined cell (128 atoms): 467 s on 16 vCPUs (Intel Xeon).", "r²SCAN+rVV10 relaxation of a bare slab, 2 runs (72 atoms): 87 to 186 s each on 16 vCPUs (AMD EPYC, Intel Xeon).", "r²SCAN+rVV10 relaxation of a bare film in the DFT code, 2 runs (56 atoms): 116 to 576 s each on 16 vCPUs (Intel Xeon).", "r²SCAN+rVV10 relaxation of a metal's crystal and slab, 4 runs (8 atoms): 13 to 67 s each on 16 vCPUs (AMD EPYC, Intel Xeon)."]}